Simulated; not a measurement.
{"formula": "Sr2YBiO6", "space_group": "Fm-3m", "property": "relaxed structure and formation energy", "method": {"name": "r²SCAN", "program": "dft", "known_error": "On oxides and halides in our tests, it missed measured formation enthalpies by 0.07 eV per atom and volumes by 1% on average. Its competing phases and elements may have used any of our builds. Put on one zero, their energies agreed within 0.13 meV per atom in nine of ten, but about one magnetic run in fifty ended in another state."}, "notes": ["A learned potential took the relaxation's first steps, and DFT finished it. No distortion of lower symmetry was looked for, except any that an order of spins or orbitals brings, so the crystal may be unstable against one.", "The values with spin–orbit coupling rest on a further run, with no atom moved. All the others leave it out. In our tests on four compounds of Pb, formation energies lay 0.12 eV per atom below measured enthalpies on average without the coupling, and 0.03 below with it.", "The hull is built from a list of measured and predicted phases of these elements, in the same method. Most of those were relaxed by a learned potential and then loosely by DFT, which in a few left the potential's cell as it was.", "In our tests the cohesive energies of 22 transition metals missed by 0.4 eV per atom on average, and a compound carries its elements' errors in proportion.", "Without spin–orbit coupling, which lowers free atoms of Tl, Pb, Bi and Po, the cohesive energy is too high.", "The relaxed crystal is itself among the listed phases, one from the Materials Project.", "The gap in r²SCAN is typically 20 to 30% too narrow, by our tests."], "caution": "Some of these results are doubtful; see the notes after them.", "values": {"formation_energy_eV_per_atom": -2.577, "energy_above_hull_meV_per_atom": 93, "cohesive_energy_eV_per_atom": 5.28, "band_gap_eV": 3.09, "gap_is_direct": true, "least_direct_gap_eV": 3.09, "density_g_per_cm3": 6.18, "volume_Å3_per_atom": 15.3, "magnetic_order": "none", "formation_energy_with_spin_orbit_eV_per_atom": -2.53, "band_gap_with_spin_orbit_eV": 3.11, "least_direct_gap_with_spin_orbit_eV": 3.11, "dimensions_of_bonding": 3, "is_polar": false, "nearest_neighbours_Å": {"Bi–O": 2.06, "Y–O": 2.18, "Sr–O": 3.0}, "neighbours": {"Sr": "12 O at 3.00 Å [SrO₁₂ cuboctahedron]", "Y": "6 O at 2.18 Å [YO₆ octahedron]", "Bi": "6 O at 2.06 Å [BiO₆ octahedron]", "O": "1 Bi at 2.06 Å, 1 Y at 2.18 Å and 4 Sr at 3.00 Å"}, "shortest_distances_of_other_pairs_Å": {"Sr–Y": 3.68, "Sr–Bi": 3.68}, "lowest_mixture_of_other_formulas": [{"formula": "Sr4Bi2O9", "space_group": "P2_1/c", "share_of_atoms": 0.75, "formation_energy_eV_per_atom": -2.206, "structure_is_by_analogy": true}, {"formula": "Y2O3", "space_group": "Ia-3", "share_of_atoms": 0.25, "formation_energy_eV_per_atom": -3.871, "structure_is_from": "the Materials Project"}], "energy_above_that_mixture_meV_per_atom": 45}, "structure": {"cell": {"a": 8.49}, "sites": [["Sr", "8c", 0.25, 0.25, 0.25], ["Y", "4a", 0, 0, 0], ["Bi", "4b", 0.5, 0.5, 0.5], ["O", "24e", 0.2569, 0, 0]], "relaxed_in": "r²SCAN", "before_relaxation": {"source": "a calculated one from the Materials Project", "space_group": "Fm-3m", "cell": {"a": 8.612}, "sites": [["Sr", "8c", 0.25, 0.25, 0.25], ["Y", "4a", 0, 0, 0], ["Bi", "4b", 0.5, 0.5, 0.5], ["O", "24e", 0.2559, 0, 0]]}}, "notes_on_the_results": {"notes": ["Through its 12 O, Sr shares faces with 6 Sr, 4 Y and 4 Bi, and corners with 12 Sr. Through its 6 O, Y shares faces with 8 Sr, and corners with 6 Bi. Through its 6 O, Bi shares faces with 8 Sr, and corners with 6 Y.", "The formation energy is relative to fcc Sr (ferromagnetic in r²SCAN, unlike the real metal; the moments lower that metal by about 8 meV per Sr atom), hcp Y (ferromagnetic in r²SCAN, unlike the real metal; the moments lower that metal by about 40 meV per Y atom), rhombohedral Bi and O₂ molecules.", "The crystal lies 93 meV per atom above another structure of this formula, one built by analogy with a form of Sr₂DyBiO₆, in space group P2_1/c. That structure has a formation energy of −2.670 eV per atom and 14.8 Å³ per atom, and is listed with 20 atoms in its primitive cell. On its own mesh of k-points, that structure's gap is 2.8 eV in r²SCAN.", "No moments survive from a start with parallel spins.", "The band gap is direct, at Γ."]}, "run_times": {"relaxation_and_ground_state": ["The learned potential PET-MAD, first guess at the structure, which DFT may not use (10 atoms): 18 s on 4 vCPUs (AMD EPYC).", "r²SCAN single point, 3 runs (10 atoms): from 6 s (4×4×4 k-mesh) to 9 s (6×6×6 k-mesh) on 4 vCPUs (Intel Xeon), summing to 23 s.", "r²SCAN relaxation (10 atoms, 4×4×4 k-mesh, 4 steps): 10 s on 4 vCPUs (Intel Xeon).", "r²SCAN single point with band energies, 2 runs (10 atoms, 4×4×4 k-mesh): 7 s (bands at 8 k-points) and 10 s (bands at 32 k-points) on 4 vCPUs (Intel Xeon).", "r²SCAN+SOC single point with band energies (10 atoms, 4×4×4 k-mesh, bands at 7 k-points): 15 s on 4 vCPUs (Intel Xeon).", "Together these used 5.5 vCPU-minutes."]}}